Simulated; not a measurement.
{"formula": "ZrSnO4", "space_group": "Cmmm", "property": "relaxed structure and formation energy", "method": {"name": "r²SCAN", "program": "dft", "known_error": "On oxides and halides in our tests, it missed measured formation enthalpies by 0.07 eV per atom and volumes by 1% on average. Its competing phases and elements may have used one too. Put on one zero, their energies agreed within 0.13 meV per atom in nine of ten, but about one magnetic run in fifty ended in another state."}, "notes": ["A learned potential took the relaxation's first steps, and DFT finished it. No distortion of lower symmetry was looked for, except any that an order of spins or orbitals brings, so the crystal may be unstable against one.", "The values with spin–orbit coupling rest on a further run, with no atom moved. All the others leave it out.", "The hull is built from a list of measured and predicted phases of these elements, in the same method. Most of those were relaxed by a learned potential and then loosely by DFT, which in a few left the potential's cell as it was.", "In our tests the cohesive energies of 22 transition metals missed by 0.4 eV per atom on average, and a compound carries its elements' errors in proportion.", "A label such as O1 counts that element's sites, in the structure's order.", "The formation energy is relative to ω-Zr (lower in r²SCAN than its usual form), grey Sn and O₂ molecules.", "The gap in r²SCAN is typically 20 to 30% too narrow, by our tests."], "values": {"formation_energy_eV_per_atom": -2.764, "energy_above_hull_meV_per_atom": 41, "cohesive_energy_eV_per_atom": 6.15, "band_gap_eV": 2.84, "gap_is_direct": true, "least_direct_gap_eV": 2.84, "density_g_per_cm3": 6.06, "volume_Å3_per_atom": 12.52, "magnetic_order": "none", "formation_energy_with_spin_orbit_eV_per_atom": -2.76, "band_gap_with_spin_orbit_eV": 2.84, "least_direct_gap_with_spin_orbit_eV": 2.84, "dimensions_of_bonding": 3, "is_polar": false, "nearest_neighbours_Å": {"Sn–O": 2.06, "Zr–O": 2.09}, "neighbours": {"Zr": "6 O (4 at 2.09 and 2 at 2.11 Å) [ZrO₆ octahedron, angles 79 to 101°]", "Sn": "6 O (2 at 2.06 and 4 at 2.08 Å) [SnO₆ octahedron, angles 79 to 101°]", "O1": "1 Sn at 2.06 Å and 2 Zr at 2.09 Å", "O2": "2 Sn at 2.08 Å and 1 Zr at 2.11 Å"}, "shortest_distances_of_other_pairs_Å": {"Zr–Zr": 3.22, "Sn–Sn": 3.22, "Zr–Sn": 3.76}, "lowest_mixture_of_other_formulas": [{"formula": "SnO2", "space_group": "P4_2/mnm", "share_of_atoms": 0.5, "formation_energy_eV_per_atom": -1.869, "structure_is_from": "the Materials Project"}, {"formula": "ZrO2", "space_group": "P2_1/c", "share_of_atoms": 0.5, "formation_energy_eV_per_atom": -3.742, "structure_is_from": "the Materials Project"}], "energy_above_that_mixture_meV_per_atom": 41}, "structure": {"cell": {"a": 6.799, "b": 6.866, "c": 3.218}, "sites": [["Zr", "2a", 0, 0, 0], ["Sn", "2c", 0.5, 0, 0.5], ["O", "4h", 0.1965, 0, 0.5], ["O", "4i", 0, 0.3076, 0]], "relaxed_in": "r²SCAN", "before_relaxation": {"source": "a calculated one from the Alexandria database", "space_group": "Cmmm", "cell": {"a": 6.899, "b": 6.964, "c": 3.252}, "sites": [["Zr", "2a", 0, 0, 0], ["Sn", "2c", 0.5, 0, 0.5], ["O", "4h", 0.196, 0, 0.5], ["O", "4i", 0, 0.3074, 0]]}}, "notes_on_the_results": {"notes": ["Through its 6 O, Zr shares edges with 2 Zr, and corners with 8 Sn. Through its 6 O, Sn shares edges with 2 Sn, and corners with 8 Zr.", "Learned potentials relaxed some other structures of this formula and put them higher, and DFT didn't calculate them, so one may still be lower. The nearest is in space group I4_1/a, and is estimated to lie about 45 meV per atom higher.", "The relaxed crystal is itself among the listed phases, one from Alexandria.", "No moments survive from a start with parallel spins.", "The band gap is direct, at Γ."]}, "run_times": {"relaxation_and_ground_state": ["The learned potential PET-MAD, first guess at the structure, which DFT may not use (6 atoms): 18 s on 4 vCPUs (Intel Xeon).", "r²SCAN single point, 3 runs (6 atoms): from 5 s (128 k-points, spin-polarised) to 9 s (512 k-points) on 4 vCPUs (Intel Xeon), summing to 19 s.", "r²SCAN relaxation (6 atoms, 128 k-points, 6 steps): 8 s on 4 vCPUs (Intel Xeon Platinum 8375C).", "r²SCAN single point with band energies, 2 runs (6 atoms, 128 k-points): 3 s (bands at 4 k-points) and 4 s (bands at 141 k-points) on 4 vCPUs.", "r²SCAN+SOC single point with band energies (6 atoms, 72 k-points, bands at 10 k-points): 8 s on 4 vCPUs (Intel Xeon Platinum 8375C).", "Together these used 4.0 vCPU-minutes."]}}